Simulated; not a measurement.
{"formula": "Sr2Au2Zn", "space_group": "Immm", "property": "orbital make-up of the electronic states", "method": {"name": "r²SCAN, with Löwdin's projections of the states", "program": "our DFT code", "known_error": "In our tests on 61 crystals, our DFT code and VASP agreed within 0.05 eV on a centre and 1 point on a share nine times in ten, but another choice of orbitals often changes a share by 10 to 60% of itself, and typically moves a centre by 0.1 eV, or by 0.3 for an early metal's d and 0.7 for a metal's p."}, "notes": ["Our DFT code projects the states on free atoms' orbitals, made orthogonal by Löwdin's method, and our own script averages over energy, so counts and shares are approximate.", "A shell's centre is the mean energy of the middle 80% of its filled states, over all its element's atoms, and its marks are the means around their 10% and 90% points. Its count includes its share of the bonds, so a formally empty shell has one too.", "In our tests against measurement (in arXiv:1505.05245 and arXiv:2007.11150), r²SCAN put the d states of Zn and Cd 1.6 to 3.2 eV too high.", "Energies are from the Fermi level, and states are counted down to −12 eV, or −17 for Zn 3d. A shell may have gaps between its marks, so its centre is a mean and needn't be a level. Weight in a distant band can pull a mark far out, and the centre too.", "Densities of states are of both spins, and are converged to about 5%, except beside narrow peaks and in dips. Those at the Fermi level are averaged over about 0.1 eV, so beside a steep edge they take in its tail.", "The empty d shell of Sr is projected on for the shares, and not for the counts.", "The d shell of Sr is wide enough to take in part of the neighbours' states, so its weight at the Fermi level can be too high.", "These states are calculated without spin–orbit coupling, which would split Au 5d."], "caution": "Some of these results are doubtful; see the notes after them.", "structure": {"cell": {"a": 4.276, "b": 6.604, "c": 9.284}, "sites": [["Sr", "4i", 0, 0, 0.3023], ["Au", "4g", 0, 0.2492, 0], ["Zn", "2b", 0, 0.5, 0.5]], "relaxed_in": "r²SCAN", "starting_structure": "a calculated one from the Alexandria database"}, "values": {"filled_shells": {"Au 5d": {"electrons_per_atom": 9.8, "centre_eV": -4.73, "lower_mark_eV": -5.4, "upper_mark_eV": -4.1}, "Zn 3d": {"electrons_per_atom": 10.0, "centre_eV": -7.46, "lower_mark_eV": -7.6, "upper_mark_eV": -7.0}}, "states_at_the_fermi_level_per_eV_per_atom": 0.35, "mean_states_per_eV_per_atom_in_ranges_from_the_fermi_level": {"−1.5 to 0 eV": 0.36, "−0.3 to 0 eV": 0.37, "0 to 0.3 eV": 0.41, "0 to 1.5 eV": 0.66}, "shares_at_the_fermi_level_percent": {"Sr 4d": 46, "Au 5d": 4, "the rest": 50}, "states_at_the_fermi_level_per_eV_per_atom_of_its_element": {"Sr 4d": 0.41, "Au 5d": 0.039, "Zn 3d": 0.004}}, "ground_state": {"method": "r²SCAN", "program": "our DFT code", "energy_above_hull_meV_per_atom": 55, "magnetic_order": "none"}, "notes_on_the_results": {"notes": ["Within 1.5 eV of the Fermi level the density of states, per eV and atom and averaged over about 0.1 eV, is highest (0.88) at +0.85 eV. Within 1.5 eV of the Fermi level it is lowest (0.26) at −1.40 eV.", "The rest of the states lies in shells that aren't named, such as most elements' outer s, or in no orbital, as between the atoms. At the Fermi level it is so large that the named shells are a poor description. Most metals' empty p shells aren't projected on, so their neighbours' counts and shares take in part of that weight.", "The remaining notes are on the crystal's structure and ground state.", "Another structure of this formula, one from Alexandria in space group C2/m, lies 40 meV per atom below the crystal."]}, "run_times": {"this_property": ["Our DFT code, r²SCAN single point with density of states, 2 runs (5 atoms, 10×10×10 k-mesh, 18×18×18 k-mesh for the density of states): 15 to 17 s each on 16 vCPUs (AMD EPYC).", "Of these, the runs added for the analysis of the shells (methods run: r²SCAN) used 4.0 vCPU-minutes.", "Of these, the runs added for the analysis of the Fermi level (methods run: r²SCAN) used 4.5 vCPU-minutes.", "A calculation may also rest on runs that weren't added for it."]}}